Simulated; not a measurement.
{"formula": "Sr2La4Sb3O2", "space_group": "I4/mmm", "property": "relaxed structure and formation energy", "method": {"name": "r²SCAN+rVV10", "program": "dft"}, "notes": ["A learned potential took the relaxation's first steps, and DFT finished it. No distortion of lower symmetry was looked for, except any that an order of spins or orbitals brings, so the crystal may be unstable against one.", "The values with spin–orbit coupling rest on a further run, with no atom moved. All the others leave it out.", "The hull is built from a list of measured and predicted phases of these elements, in the same method. Most of those were relaxed by a learned potential and then loosely by DFT, which in a few left the potential's cell as it was.", "The states at the Fermi level are averaged over about 0.1 eV.", "A label such as Sb1 counts that element's sites, in the structure's order.", "Our list of phases has no other structure of this formula, so none was compared."], "values": {"formation_energy_eV_per_atom": -1.996, "energy_above_hull_meV_per_atom": 33, "cohesive_energy_eV_per_atom": 5.17, "band_gap_eV": 0.0, "states_at_fermi_level_per_eV_per_atom": 0.25, "unenhanced_sommerfeld_coefficient_mJ_per_K2_per_mol_of_atoms": 0.59, "density_g_per_cm3": 5.91, "volume_Å3_per_atom": 28.81, "magnetic_order": "none", "formation_energy_with_spin_orbit_eV_per_atom": -1.997, "band_gap_with_spin_orbit_eV": 0.0, "states_at_fermi_level_with_spin_orbit_per_eV_per_atom": 0.25, "dimensions_of_bonding": 3, "is_polar": false, "nearest_neighbours_Å": {"La–O": 2.5, "Sr–O": 2.54, "La–Sb": 3.27, "Sr–Sb": 3.4}, "neighbours": {"Sr": "1 O at 2.54 Å and 5 Sb (1 at 3.40 and 4 at 3.52 Å)", "La": "2 O at 2.50 Å (157° apart), 4 Sb (2 at 3.27 and 2 at 3.46 Å) and 4 La at 3.46 Å", "Sb1": "8 La at 3.27 Å [distorted cube]", "Sb2": "5 Sr (1 at 3.40 and 4 at 3.52 Å) and 4 La at 3.46 Å", "O": "4 La at 2.50 Å and 1 Sr at 2.54 Å [OLa₄Sr square pyramid]"}, "shortest_distances_of_other_pairs_Å": {"Sr–La": 3.9}, "lowest_mixture_of_other_formulas": [{"formula": "La9Sb5O5", "space_group": "P4/n", "share_of_atoms": 0.432, "formation_energy_eV_per_atom": -2.494, "structure_is_from": "the Materials Project"}, {"formula": "Sr4Sb2O", "space_group": "I4/mmm", "share_of_atoms": 0.318, "formation_energy_eV_per_atom": -1.845, "structure_is_from": "the Materials Project"}, {"formula": "La2Sb", "space_group": "I4/mmm", "share_of_atoms": 0.204, "formation_energy_eV_per_atom": -1.091, "structure_is_from": "the Materials Project"}, {"formula": "LaO", "space_group": "Fm-3m", "share_of_atoms": 0.045, "formation_energy_eV_per_atom": -3.13, "structure_is_from": "the Materials Project"}], "energy_above_that_mixture_meV_per_atom": 33}, "structure": {"cell": {"a": 4.899, "c": 26.402}, "sites": [["Sr", "4e", 0, 0, 0.3031], ["La", "8g", 0, 0.5, 0.082], ["Sb", "2a", 0, 0, 0], ["Sb", "4e", 0, 0, 0.1743], ["O", "4e", 0, 0, 0.3993]], "relaxed_in": "r²SCAN+rVV10", "before_relaxation": {"source": "a calculated one from the Alexandria database", "space_group": "I4/mmm", "cell": {"a": 4.932, "c": 26.514}, "sites": [["Sr", "4e", 0, 0, 0.3033], ["La", "8g", 0, 0.5, 0.0816], ["Sb", "2a", 0, 0, 0], ["Sb", "4e", 0, 0, 0.1737], ["O", "4e", 0, 0, 0.4004]]}}, "notes_on_the_results": {"notes": ["The formation energy is relative to fcc Sr (ferromagnetic in r²SCAN+rVV10, unlike the real metal; the moments lower that metal by about 8 meV per Sr atom), double hcp La, rhombohedral Sb and O₂ molecules.", "No lower state came from starting with parallel or opposed spins."], "on_the_method": {"known_error": "On compounds with a large volume per atom in our tests, it missed measured formation enthalpies by 0.06 eV per atom and volumes by 1.7% on average. Its competing phases and elements may have used any of our builds. Put on one zero, their energies agreed within 0.13 meV per atom in nine of ten, but about one magnetic run in fifty ended in another state."}}, "run_times": {"relaxation_and_ground_state": ["The learned potential PET-MAD, first guess at the structure, which DFT may not use (11 atoms): 14 s on 4 vCPUs (Intel Xeon).", "r²SCAN+rVV10 single point, 9 runs (11 atoms): from 11 s (128 k-points, light settings) to 38 s (288 k-points) on 4 vCPUs, summing to 3.2 min.", "r²SCAN+rVV10 single point, 3 runs (spin-polarised, light settings): from 9 s (11 atoms, 100 k-points) to 15 s (22 atoms, 64 k-points) on 16 vCPUs (AMD EPYC), summing to 37 s.", "r²SCAN+rVV10 relaxation (11 atoms, 128 k-points, 6 steps): 10 s on 16 vCPUs (AMD EPYC).", "r²SCAN+rVV10 single point with band energies (11 atoms, 128 k-points, bands at 91 k-points): 15 s on 16 vCPUs (AMD EPYC).", "r²SCAN+rVV10 single point with density of states (11 atoms, 72 k-points, 576-point k-mesh for the density of states): 9 s on 16 vCPUs (AMD EPYC).", "r²SCAN+rVV10+SOC single point with density of states (11 atoms, 72 k-points, 576-point k-mesh for the density of states): 29 s on 16 vCPUs (AMD EPYC).", "Together these used 41 vCPU-minutes."]}}